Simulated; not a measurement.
{"formula": "Er2Mo2C3", "space_group": "C2/m", "property": "Bader charges", "method": {"name": "r²SCAN, with Bader's analysis of the density", "program": "our DFT code", "known_error": "In our tests on ten compounds of lanthanides with 4f in the core, our DFT code's charge on the lanthanide was 0.03 to 0.08 e higher than VASP's, and no other element's differed by more."}, "notes": ["A Bader charge is not an oxidation state: in a salt it's usually smaller, and in an alloy it also counts how the atoms share the space.", "Our own script averages the atoms' charges, and gives any maximum of the density on a bond between two like atoms of a non-metal or metalloid to those atoms.", "Electrons between the atoms, as in an electride, count as an atom's unless the density has a maximum there.", "The remaining notes are on the crystal's structure and ground state.", "Er is calculated as trivalent, with its 4f electrons held in the core, so their moment and levels are left out. Its PAW file is pslibrary's, regenerated with an added f projector that was set by agreement with VASP."], "caution": "The crystal's structure or ground state is in some doubt; see the notes after the results.", "structure": {"cell": {"a": 11.602, "b": 3.315, "c": 5.666, "beta": 111.92}, "sites": [["Er", "4i", 0.3894, 0, 0.1738], ["Mo", "4i", 0.1566, 0, 0.3265], ["C", "2a", 0, 0, 0], ["C", "4i", 0.2481, 0, 0.735]], "relaxed_in": "r²SCAN", "starting_structure": "a measured one from the Crystallography Open Database"}, "values": {"mean_charges_e": {"Er": 1.65, "Mo": 0.89, "C": -1.69}, "mean_basin_volumes_Å3": {"Er": 14.7, "Mo": 16.5, "C": 12.9}}, "ground_state": {"method": "r²SCAN", "program": "our DFT code", "energy_above_hull_meV_per_atom": 0, "magnetic_order_without_4f_moments": "none"}, "notes_on_the_results": {"notes": ["The remaining notes are on the crystal's structure and ground state.", "Learned potentials relaxed some other structures of this formula and put them higher, and DFT didn't calculate them, so one may still be lower."]}, "run_times": {"this_property": ["Our DFT code, r²SCAN single point with Bader charges (7 atoms, 972 k-points): 11 s on 16 vCPUs (AMD EPYC)."]}}